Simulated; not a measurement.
{"formula": "NdCoAsO", "space_group": "P4/nmm", "property": "magnetic ground state among collinear orders", "method": {"name": "r²SCAN", "program": "our DFT code", "known_error": "On metals of V to Ni other than oxides and halides in our tests, it told rightly whether a magnet has a net moment or is an antiferromagnet in 82 of 96, made strong magnets' net moments 14% too large on average, and gave moments to 13 of 22 that have no magnetic order. Its competing phases and elements may have used any of our builds. Put on one zero, their energies agreed within 0.13 meV per atom in nine of ten, but about one magnetic run in fifty ended in another state."}, "notes": ["The moments are spins alone, and a site's is that within a sphere whose radius is about 0.4 of its atom's shortest bond.", "The polarisation is averaged over about 0.1 eV.", "Moments that are too large can reverse the polarisation's sign, as they do in iron.", "Nd is calculated as trivalent, with its 4f electrons held in the core, so their moment and levels are left out. Its PAW file is pslibrary's, regenerated with an added f projector that was set by agreement with VASP.", "In our tests r²SCAN made most magnetic metals' net moments too large, a few by over half. A weak moment can be several times too large, and even a large one may not be real."], "caution": "Some of these results are doubtful; see the notes after them.", "structure": {"origin_choice": 2, "cell": {"a": 4.004, "c": 8.262}, "sites": [["Nd", "2c", 0.25, 0.25, 0.3554], ["Co", "2a", 0.75, 0.25, 0], ["As", "2c", 0.25, 0.25, 0.8601], ["O", "2b", 0.75, 0.25, 0.5]], "relaxed_in": "r²SCAN", "starting_structure": "a calculated one from the Materials Project"}, "values": {"magnetic_order_without_4f_moments": "ferromagnetic", "kind_of_order_is_decided_in_this_method": false, "net_moment_without_4f_moments_μB_per_formula_unit": 0.58, "magnetisation_without_4f_moments_T": 0.1, "site_moments_without_4f_moments_μB": {"Co": 0.64}, "spin_polarisation_at_fermi_level_percent_without_4f_moments": 35, "list_of_orders": [{"order": "parallel spins", "energy_meV_per_magnetic_atom": 0}, {"order": "spins opposed in none of the Co–Co pairs at 2.83 Å, none at 4.00 Å and all at 8.26 Å", "energy_meV_per_magnetic_atom": 0.1}, {"order": "spins opposed in half of the Co–Co pairs at 2.83 Å, all at 4.00 Å and all at 8.26 Å (1.0 μB on Co)", "energy_meV_per_magnetic_atom": 32}, {"order": "spins opposed in 1/4 of the Co–Co pairs at 2.83 Å, half at 4.00 Å and none at 8.26 Å (0.8 μB on Co)", "energy_meV_per_magnetic_atom": 34}, {"order": "spins opposed in all of the Co–Co pairs at 2.83 Å, none at 4.00 Å and none at 8.26 Å", "energy_meV_per_magnetic_atom": 103}]}, "ground_state": {"method": "r²SCAN", "program": "our DFT code", "energy_above_hull_meV_per_atom": 0}, "notes_on_the_results": {"notes": ["By their coarse meshes of k-points, the list's energies can be several meV off.", "The magnetic order is undecided, since the lowest states are too close to rank with confidence. One of them has opposed spins and no net moment, and the values are for another.", "No state is clearly lower than this one, of those found from 11 collinear starts. The list's distances and energies, per Co, are from rougher runs with fewer k-points, on the structure relaxed from parallel spins. With the full k-points, and relaxed only where that promised a gain, the best other state lies 0.1 meV per Co lower. That is so slight that parallel spins are shown by convention. The list leaves out further states, from +36 up."]}}